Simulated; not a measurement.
{"conductor": "ZrN (rock salt)", "boundary": "Σ3 (55-1)/(117)[1-10] asymmetric tilt boundary", "disorientation_deg": 60.0, "series": ["The resistance of grain boundaries in ZrN (rock salt): the misorientation of the (111) twin, on other planes through [1-10]", "The resistance of the Σ3 (55-1)/(117)[1-10] asymmetric tilt boundary in cubic conductors"], "method": "Landauer transmission at zero bias between two semi-infinite perfect crystals, from plane-wave PAW DFT in our DFT code, in r²SCAN, PBEsol and LAK (the meta-GGA of Lebeda, Aschebrock and Kümmel), all on one structure. The junction's potential comes from a slab of 304 atoms, with about 15 Å or more of each crystal, k-points that span 57 Å or more, Fermi–Dirac occupations at 300 K and no search for lower electronic states. Each crystal's potential comes from a bulk run of its own. The plane waves fade out smoothly around 510 eV in r²SCAN, 480 eV in PBEsol and 570 eV in LAK. The conductance per area, G, is averaged over the electrons' energies at 300 K, with the atoms at rest, and is summed over 275 inequivalent k-points in r²SCAN, which the program refined. With G₁ and G₂ the perfect crystals' ballistic conductances, the specific resistance is 1/G − (1/G₁ + 1/G₂)/2, a formula that takes the arriving electrons' directions to be randomised. 1 fΩ m² is 10⁻¹⁵ Ω m². In r²SCAN, PBEsol and LAK we left out the program's second self-consistent run, at 300 K and on refined k-points.", "structure_found_by": "The clean boundary is flat, ordered and at 0 K. 3,728 trials on interatomic potentials, ranked by the learned potential PET-MAD, proposed its forms, at the crystal's own composition. r²SCAN relaxed the best in a periodic bicrystal, whose boundaries are about 13 Å apart, and this is the lowest that ended soundly, or the simplest that ties with it. It was then set between two perfect crystals at r²SCAN's lattice, which were held at the offset of that bicrystal's grains, and r²SCAN relaxed the 19 Å between them again, in a slab with about 7 Å or more of each.", "tests": "On 15 ordered grain boundaries in 11 conductors, 25 Å of each crystal in the slab changed the resistance by at most 0.5%. Relaxing a region about 10 Å thicker around each of those boundaries changed its resistance by at most 2%. As a second code, SIESTA with TBtrans repeated 200 of our smaller ordered boundaries in PBEsol, on the same structures and by the same formula. Of those, 95 had a guest, and 183 were drawn at random. It gave no result on 2 more. Our DFT code's whole resistance differed from SIESTA's by a median 1.3%, and by at most 20%.", "lab_check": "We found no usable measurement of the resistance of a boundary or fault in such a compound. On elemental metals' clean boundaries this method missed its lab check, as in earlier studies, since real polycrystals resisted up to several times as much.", "doubts": ["Some of these results are doubtful; see the notes after them."], "results": {"r²SCAN": {"specific_resistance_fOhm_m2": 2.02, "conductance_per_fOhm_m2": 0.3418, "perfect_crystal's_ballistic_conductance_per_fOhm_m2": {"lower grain": 1.14, "upper grain": 1.07}, "percent_of_channels_reflected": {"lower grain": 70.0, "upper grain": 68.1}, "percent_that_must_reflect_for_want_of_a_channel_at_the_same_wavevector_of_this_cell": {"lower grain": 9.0, "upper grain": 3.0}, "program's_estimate_of_the_k_sum's_error_in_the_conductance_percent": 0.6}, "PBEsol": {"specific_resistance_fOhm_m2": 1.88, "conductance_per_fOhm_m2": 0.3588, "perfect_crystal's_ballistic_conductance_per_fOhm_m2": {"lower grain": 1.14, "upper grain": 1.07}, "percent_of_channels_reflected": {"lower grain": 68.5, "upper grain": 66.4}, "percent_that_must_reflect_for_want_of_a_channel_at_the_same_wavevector_of_this_cell": {"lower grain": 9.0, "upper grain": 3.0}, "program's_estimate_of_the_k_sum's_error_in_the_conductance_percent": 0.6}, "LAK": {"specific_resistance_fOhm_m2": 2.09, "conductance_per_fOhm_m2": 0.3344, "perfect_crystal's_ballistic_conductance_per_fOhm_m2": {"lower grain": 1.14, "upper grain": 1.07}, "percent_of_channels_reflected": {"lower grain": 70.6, "upper grain": 68.8}, "percent_that_must_reflect_for_want_of_a_channel_at_the_same_wavevector_of_this_cell": {"lower grain": 9.0, "upper grain": 3.0}, "program's_estimate_of_the_k_sum's_error_in_the_conductance_percent": 0.6}}, "range_across_methods_as_percent_of_their_mean": 10.3, "resistivity_that_one_such_boundary_across_a_line_every_10_nm_would_add_uOhm_cm": {"r²SCAN": 20.2, "PBEsol": 18.8, "LAK": 20.9}, "copper_calculated_likewise": {"boundary": "Σ5 (210)[001] symmetric tilt boundary", "specific_resistance_fOhm_m2": {"r²SCAN": 0.142, "PBEsol": 0.14, "LAK": 0.146}, "this_boundary's_over_that": {"r²SCAN": 14, "PBEsol": 13, "LAK": 14}}, "the_boundary": {"about": "In r²SCAN, for the clean boundary in the periodic bicrystal. A bond joins unlike atoms within 2.87 Å. An atom is disturbed if its neighbours lie, as a root mean square, over a tenth of the shortest bond from their places in either grain.", "lattice_constants_A": [4.586, 4.586, 4.586], "energy_J_m2": 1.467, "excess_volume_A3_per_A2": 0.56, "repeat's_area_A2": 75.1, "the_boundary's_plane_is": "no mirror or glide plane", "disturbed_atoms_per_nm2": 61.3, "net_bonds_missing_per_nm2": 16.0, "shortest_distances_A": {"bicrystal": {"N–N": 2.78, "N–Zr": 2.15, "Zr–Zr": 3.05}, "bulk": {"N–N": 3.24, "N–Zr": 2.29, "Zr–Zr": 3.24}}}, "its_electrons": {"method": "r²SCAN", "percent_reflected_at_0.15_eV_below_the_Fermi_level_at_it_and_0.15_eV_above": [70, 69, 68], "least_and_most_Bader_charge_e": {"between_the_crystals": {"N": [-1.99, -1.8], "Zr": [1.37, 2.11]}, "in_the_lower_crystal": {"Zr": 1.98, "N": -1.98}}}, "structure": {"repeat_in_the_plane_A": [[6.4854, 0.0, 0.0], [-1.6214, 11.5788, 0.0]], "lower_crystal": {"fills_the_heights_below_A": 4.035, "vectors_A": [[-3.2427, 0.0, 0.0], [-1.6214, -11.5788, 0.0], [0.0, 4.5407, 0.6422]], "atoms_A": [["Zr", -0.811, 5.789, 7.085], ["N", -0.811, 3.065, 9.974]]}, "atoms_between_A": [["N", -0.812, 8.517, 4.187], ["N", 2.433, 8.517, 4.188], ["Zr", 2.431, 10.791, 4.551], ["Zr", -0.811, 10.79, 4.551], ["N", 0.81, 1.478, 4.843], ["N", 4.053, 1.476, 4.85], ["Zr", 4.053, 3.739, 5.154], ["Zr", 0.81, 3.742, 5.135], ["N", 0.81, 6.013, 5.474], ["N", 4.054, 6.014, 5.475], ["Zr", 4.052, 8.294, 5.776], ["Zr", 0.809, 8.297, 5.772], ["N", 0.817, 10.565, 6.133], ["N", 4.047, 10.565, 6.132], ["Zr", 5.678, 1.258, 6.451], ["Zr", 2.426, 1.257, 6.452], ["N", 2.451, 3.514, 6.782], ["N", 5.656, 3.516, 6.783], ["Zr", -0.81, 5.78, 7.065], ["Zr", 2.431, 5.779, 7.061], ["N", -0.814, 8.062, 7.398], ["N", 2.435, 8.062, 7.399], ["Zr", -0.811, 10.339, 7.705], ["Zr", 2.432, 10.343, 7.721], ["N", 4.052, 1.025, 8.069], ["N", 0.81, 1.026, 8.092], ["Zr", 0.811, 3.321, 8.359], ["Zr", 4.054, 3.279, 8.482], ["N", 0.811, 5.541, 8.64], ["N", 4.052, 5.548, 8.647], ["Zr", 0.805, 7.785, 8.993], ["Zr", 4.059, 7.788, 8.996], ["N", 0.807, 10.097, 9.33], ["N", 4.054, 10.094, 9.331], ["Zr", 2.444, 0.875, 9.71], ["Zr", 5.663, 0.877, 9.709], ["N", 2.378, 3.064, 9.968], ["N", 5.726, 3.07, 9.968], ["Zr", 5.675, 5.314, 10.285], ["Zr", 2.432, 5.313, 10.284], ["N", 2.429, 7.608, 10.524], ["N", -0.808, 7.653, 10.536], ["Zr", -0.81, 9.869, 10.93], ["Zr", 2.427, 9.783, 10.933], ["N", 4.051, 0.425, 11.256], ["N", 0.811, 0.628, 11.299], ["Zr", 0.807, 2.816, 11.725], ["Zr", 4.053, 7.273, 12.142], ["Zr", 0.808, 7.212, 12.164], ["N", 0.813, 9.587, 12.437], ["N", 4.049, 9.594, 12.447], ["N", 5.639, 5.61, 12.479], ["N", 2.47, 5.61, 12.484], ["Zr", 4.053, 3.906, 12.75], ["Zr", 5.576, 0.352, 12.834], ["Zr", 2.526, 0.358, 12.835], ["N", 2.432, 2.491, 13.127], ["N", 5.673, 2.491, 13.126], ["Zr", -0.809, 9.212, 14.028], ["Zr", 2.428, 9.254, 14.06], ["N", 2.432, 11.537, 14.364], ["N", 0.819, 7.58, 14.426], ["N", 4.044, 7.564, 14.429], ["Zr", -0.797, 5.977, 14.602], ["Zr", 2.417, 5.974, 14.607], ["N", 4.054, 4.406, 14.908], ["N", 0.809, 4.446, 15.133], ["Zr", 5.768, 2.868, 15.249], ["Zr", 2.337, 2.866, 15.25], ["N", 0.809, 1.318, 15.723], ["Zr", 0.825, 11.277, 15.962], ["Zr", 4.037, 11.278, 15.963], ["N", -0.811, 9.693, 16.311], ["N", 2.429, 9.603, 16.361], ["Zr", 4.054, 8.091, 16.59], ["Zr", 0.807, 8.085, 16.593], ["N", 2.432, 6.497, 16.938], ["N", -0.812, 6.493, 16.939], ["Zr", 4.055, 4.877, 17.249], ["Zr", 0.809, 4.892, 17.321], ["N", 2.42, 3.33, 17.579], ["N", 5.686, 3.329, 17.581], ["Zr", 0.81, 1.734, 17.916], ["Zr", 4.052, 1.761, 17.95], ["N", 5.692, 0.14, 18.23], ["N", 2.412, 0.14, 18.23], ["Zr", -0.811, 10.137, 18.541], ["Zr", 2.43, 10.156, 18.536], ["N", 4.053, 8.542, 18.849], ["N", 0.81, 8.541, 18.855], ["Zr", 2.439, 6.958, 19.218], ["Zr", -0.819, 6.948, 19.222], ["N", 4.051, 5.364, 19.493], ["N", 0.812, 5.376, 19.533], ["Zr", 2.437, 3.78, 19.838], ["Zr", 5.667, 3.778, 19.839], ["N", 0.81, 2.194, 20.171], ["N", 4.052, 2.192, 20.178], ["Zr", 5.672, 0.6, 20.496], ["Zr", 2.434, 0.599, 20.498], ["N", -0.813, 10.589, 20.784], ["N", 2.433, 10.582, 20.784], ["Zr", 4.052, 8.996, 21.127], ["Zr", 0.81, 8.999, 21.129], ["N", -0.811, 7.416, 21.453], ["N", 2.429, 7.413, 21.455], ["Zr", 4.054, 5.829, 21.76], ["Zr", 0.808, 5.831, 21.758], ["N", 5.675, 4.234, 22.102], ["N", 2.43, 4.235, 22.102], ["Zr", 4.053, 2.64, 22.41], ["Zr", 0.811, 2.635, 22.41], ["N", 5.673, 1.057, 22.747], ["N", 2.432, 1.059, 22.747], ["Zr", 2.429, 11.043, 23.031], ["Zr", -0.81, 11.041, 23.034]], "upper_crystal": {"fills_the_heights_above_A": 23.212, "vectors_A": [[3.2427, 0.0, 0.0], [-1.6214, 11.5788, 0.0], [0.0, -3.1785, 0.6422]], "atoms_A": [["Zr", -0.812, 16.493, 17.272], ["N", -0.812, 13.769, 20.162]]}}, "notes_on_the_results": {"doubts": ["Its disturbed atoms lie in separate layers, or spread over more than 9 Å, so it may include a fault beside the named boundary, and its values are those of the whole.", "Few or none of the search's random starts led straight to this form, so a lower one may well exist.", "In the transmission's longer slab r²SCAN leaves a force of 0.29 eV/Å on a relaxed atom."]}, "run_times": ["r²SCAN relaxation between two leads, in our DFT code (204 atoms): 296 s on 32 vCPUs (AMD EPYC).", "r²SCAN transmission in our DFT code (304 atoms): 302 s on one H100.", "PBEsol transmission in our DFT code (304 atoms): 259 s on one H100.", "LAK transmission in our DFT code (304 atoms): 408 s on one H100."]}